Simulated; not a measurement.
{"formula": "CdZn3Se4", "space_group": "P-43m", "property": "core-level binding energy in X-ray photoemission", "of": {"line": "Se 3d5/2"}, "method": {"name": "HSE06 without the valence electrons' spin–orbit coupling, with a core electron taken out of one atom in a supercell of 32 atoms, and the valence electrons relaxed (ΔSCF)", "program": "dft", "known_error": "In our tests without moments, this calculation in HSE06 put 15 measured lines of elements past Ti too low by 0.4 to 2.8 eV, so only differences between one element's crystals should be set against measurements."}, "notes": ["The hole leaves the supercell charged. The DFT code adds 0.35 eV for its periodic images, with the electrons' permittivity of 6.5 that it gives in r²SCAN.", "Counted from the valence band's top, an energy tells as much of that top as of the atom's charge, and a spectrum that is counted from the Fermi level would lie higher.", "The energies are the calculation's own, with no measured line to set their scale. In the supercell, the DFT code's search for a lower state of the electrons was off. Satellites, vibrations and surfaces are left out.", "The remaining notes are on the crystal's structure and ground state.", "The gap in r²SCAN is typically 20 to 30% too narrow, by our tests."], "caution": "The crystal's structure or ground state is in some doubt; see the notes after the results.", "structure": {"cell": {"a": 5.783}, "sites": [["Cd", "1a", 0, 0, 0], ["Zn", "3c", 0, 0.5, 0.5], ["Se", "4e", 0.2615, 0.2615, 0.2615]], "relaxed_in": "r²SCAN", "starting_structure": "a calculated one from the Materials Project"}, "values": {"binding_energy_from_the_valence_band_top_eV": 52.47, "counted_from": "the valence band's top"}, "ground_state": {"method": "r²SCAN", "program": "dft", "energy_above_hull_meV_per_atom": 14, "magnetic_order": "none"}, "notes_on_the_results": {"notes": ["The same calculation in plain r²SCAN gives 53.80 eV. Part of that difference is the core's own, and alike in all of the element's crystals.", "The remaining notes are on the crystal's structure and ground state.", "Learned potentials relaxed some other structures of this formula and put them higher, and DFT didn't calculate them, so one may still be lower."]}, "run_times": {"this_property": ["HSE06 single point (8 atoms, 32 k-points): 9 s on 16 vCPUs (AMD EPYC).", "r²SCAN DFPT permittivity and Born charges with their ground state (8 atoms, 5×5×5 k-mesh, 7×7×7 k-mesh for the density and further k-points of its own for the field's response): 71 s on 4 vCPUs (AMD EPYC).", "pydefect, image-charge correction: 2 s on 4 vCPUs (AMD EPYC).", "HSE06 ΔSCF core-level binding energy from a ground state and a spin-polarised core-hole run (32 atoms, 2×2×2 k-mesh): 12 min on 16 vCPUs (AMD EPYC).", "r²SCAN single point (8 atoms, 32 k-points): 6 s on 4 vCPUs (AMD EPYC).", "r²SCAN ΔSCF core-level binding energy from a ground state and a spin-polarised core-hole run (32 atoms, 2×2×2 k-mesh): 29 s on 16 vCPUs (AMD EPYC).", "Together these used 3.4 vCPU-hours."]}}